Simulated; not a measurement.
{"formula": "La3ZnGa2", "space_group": "P4/mmm", "property": "relaxed structure and formation energy", "method": {"name": "r²SCAN", "program": "dft", "known_error": "On alloys and other crystals with few anions or none in our tests, it missed measured formation enthalpies by 0.05 eV per atom and volumes by 1.5% on average. Its competing phases and elements may have used any of our builds. Put on one zero, their energies agreed within 0.13 meV per atom in nine of ten, but about one magnetic run in fifty ended in another state."}, "notes": ["A learned potential took the relaxation's first steps, and DFT finished it. No distortion of lower symmetry was looked for, except any that an order of spins or orbitals brings, so the crystal may be unstable against one.", "The hull is built from a list of measured and predicted phases of these elements, in the same method. Most of those were relaxed by a learned potential and then loosely by DFT, which in a few left the potential's cell as it was.", "The states at the Fermi level are averaged over about 0.1 eV.", "A label such as La1 counts that element's sites, in the structure's order.", "The formation energy is relative to double hcp La, hcp Zn and α-Ga."], "caution": "Some of these results are doubtful; see the notes after them.", "values": {"formation_energy_eV_per_atom": -0.523, "energy_above_hull_meV_per_atom": 50, "cohesive_energy_eV_per_atom": 3.68, "band_gap_eV": 0.0, "states_at_fermi_level_per_eV_per_atom": 0.76, "unenhanced_sommerfeld_coefficient_mJ_per_K2_per_mol_of_atoms": 1.79, "density_g_per_cm3": 6.42, "volume_Å3_per_atom": 26.77, "magnetic_order": "none", "dimensions_of_bonding": 3, "is_polar": false, "nearest_neighbours_Å": {"La–Ga": 3.23, "La–Zn": 3.27}, "neighbours": {"La1": "8 Ga at 3.30 Å and 6 La (4 at 3.73 and 2 at 3.83 Å)", "La2": "4 Ga at 3.23 Å, 4 Zn at 3.27 Å and 6 La (4 at 3.73, 1 at 3.83 and 1 at 3.85 Å)", "Zn": "8 La at 3.27 Å", "Ga": "8 La (4 at 3.23 and 4 at 3.30 Å)"}, "shortest_distances_of_other_pairs_Å": {"Zn–Zn": 3.73, "Ga–Ga": 3.73, "Zn–Ga": 3.78}, "lowest_mixture_of_other_formulas": [{"formula": "LaGa", "space_group": "Cmcm", "share_of_atoms": 0.417, "formation_energy_eV_per_atom": -0.69, "structure_is_from": "the Materials Project"}, {"formula": "La5Ga3", "space_group": "P4/ncc", "share_of_atoms": 0.333, "formation_energy_eV_per_atom": -0.557, "structure_is_from": "the Materials Project"}, {"formula": "LaZn2", "space_group": "Imma", "share_of_atoms": 0.25, "formation_energy_eV_per_atom": -0.4, "structure_is_from": "the Materials Project"}], "energy_above_that_mixture_meV_per_atom": 50}, "structure": {"cell": {"a": 3.735, "c": 11.516}, "sites": [["La", "1a", 0, 0, 0], ["La", "2g", 0, 0, 0.3327], ["Zn", "1d", 0.5, 0.5, 0.5], ["Ga", "2h", 0.5, 0.5, 0.1717]], "relaxed_in": "r²SCAN", "before_relaxation": {"source": "a calculated one from the Alexandria database", "space_group": "P4/mmm", "cell": {"a": 3.732, "c": 11.508}, "sites": [["La", "1a", 0, 0, 0], ["La", "2g", 0, 0, 0.3325], ["Zn", "1d", 0.5, 0.5, 0.5], ["Ga", "2h", 0.5, 0.5, 0.171]]}}, "notes_on_the_results": {"notes": ["Another structure of this formula, one from Alexandria in space group P-3m1, lies 8 meV per atom below the crystal. That structure has a formation energy of −0.531 eV per atom and 26.9 Å³ per atom, and is listed with 12 atoms in its primitive cell. On its own mesh of k-points, that structure's gap is zero in r²SCAN.", "No lower state came from starting with parallel or opposed spins."]}, "run_times": {"relaxation_and_ground_state": ["The learned potential PET-MAD, first guess at the structure, which DFT may not use (6 atoms): 14 s on 4 vCPUs (AMD EPYC).", "r²SCAN single point, 12 runs: from 8 s (6 atoms, 196 k-points, light settings) to 19 s (12 atoms, 98 k-points, spin-polarised, light settings) on 4 vCPUs (AMD EPYC), summing to 2.5 min.", "r²SCAN single point (12 atoms, 128 k-points, spin-polarised, light settings): 16 s on 16 vCPUs (AMD EPYC).", "r²SCAN relaxation (6 atoms, 256 k-points, 4 steps): 17 s on 4 vCPUs (AMD EPYC).", "r²SCAN single point with band energies (6 atoms, 288 k-points, bands at 149 k-points): 18 s on 4 vCPUs (AMD EPYC).", "Together these used 17 vCPU-minutes."]}}